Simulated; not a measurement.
{"formula": "Ag3MoO3F3", "space_group": "R3", "property": "electronic permittivity and Born charges", "method": {"name": "HSE06 perturbation theory, with the ions held, on the structure from r²SCAN", "program": "dft", "known_error": "In our tests of HSE06 on 19 crystals without moments, the electronic permittivity was typically 2% from the measured one, and at worst 35% too low."}, "notes": ["The indices and the reflectance, at normal incidence, hold well below the gap and above the vibrations, and the polarisability is by Clausius and Mossotti's relation. A single permittivity is a mean over directions, and the single index and the reflectance follow from the mean electronic permittivity. The principal indices are listed lowest first, and the birefringence is their spread.", "Tensors have x along a and y in the plane of a and b, and a Born tensor is that of the atom at its site's listed position, with a row for each direction of the field. An element's sites are numbered in the structure's order.", "The structure's stability wasn't tested in HSE06.", "The remaining notes are on the crystal's structure and ground state.", "r²SCAN puts Cu's and Ag's filled d levels too high, so such a compound's gap is typically 0.8 to 1.5 eV too narrow, and can close."], "structure": {"cell": {"a": 5.918, "c": 13.725}, "sites": [["Ag", "3a", 0, 0, 0], ["Ag", "3a", 0, 0, 0.2258], ["Ag", "3a", 0, 0, 0.4858], ["Mo", "3a", 0, 0, 0.7522], ["O", "9b", 0.0285, 0.2842, 0.8062], ["F", "9b", 0.0928, 0.6929, 0.313]], "relaxed_in": "r²SCAN", "starting_structure": "a calculated one from the Open Quantum Materials Database"}, "values": {"electronic_permittivity": 3.83, "refractive_index": 1.96, "principal_refractive_indices": [1.812, 2.026, 2.026], "birefringence": 0.214, "reflectance_below_the_gap": 0.105, "electronic_polarisability_Å3_per_formula_unit": 16.1, "electronic_permittivity_tensor": [[4.1, 0, 0], [0, 4.1, 0], [0, 0, 3.28]], "born_charges_e": [{"site": "Ag1", "mean": 1.45, "tensor": [[1.59, 0.02, 0], [-0.02, 1.59, 0], [0, 0, 1.16]]}, {"site": "Ag2", "mean": 1.44, "tensor": [[1.55, -0.18, 0], [0.18, 1.55, 0], [0, 0, 1.21]]}, {"site": "Ag3", "mean": 1.36, "tensor": [[1.41, 0.22, 0], [-0.22, 1.41, 0], [0, 0, 1.26]]}, {"site": "Mo", "mean": 5.49, "tensor": [[6.13, -0.05, 0], [0.05, 6.13, 0], [0, 0, 4.22]]}, {"site": "O", "mean": -1.85, "tensor": [[-1.41, 0.96, 0.44], [0.93, -3.07, -0.87], [0.2, -0.46, -1.08]]}, {"site": "F", "mean": -1.39, "tensor": [[-1.69, -0.05, -0.64], [-0.01, -0.94, 0.14], [-0.64, 0.18, -1.54]]}]}, "ground_state": {"method": "r²SCAN", "program": "dft", "energy_above_hull_meV_per_atom": 0, "magnetic_order": "none"}, "run_times": {"this_property": ["HSE06 single point (10 atoms, 3×3×3 k-mesh): 11 s on 16 vCPUs (AMD EPYC).", "HSE06 DFPT permittivity and Born charges with their ground state (10 atoms, 3×3×3 k-mesh, further k-points of its own for the field's response): 31 s on 16 vCPUs (AMD EPYC).", "Together these used 11 vCPU-minutes."]}}